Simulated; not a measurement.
{"formula": "NiO", "space_group": "Fm-3m", "property": "relaxed structure and ground state", "method": {"name": "PBE", "program": "dft", "in_general": "The crystal is relaxed with density functional theory in a plane-wave PAW code, using PBE, a GGA functional, with spin. DFT starts from a learned potential's guess (PET-MAD or PET-OMat) where that lies near the starting structure, and from the starting structure too where the guess goes far. A few collinear magnetic orders are tried wherever a moment survives, and the relaxation keeps the starting symmetry unless such an order lowers it. All this is at 0 K, for perfectly ordered crystals, without zero-point energy, spin–orbit coupling, a Hubbard U or long-range dispersion forces."}, "structure": {"cell": {"a": 4.192}, "sites": [["Ni", "4a", 0, 0, 0], ["O", "4b", 0.5, 0.5, 0.5]], "relaxed_in": "PBE", "starting_structure": "a measured one from the Crystallography Open Database", "before_relaxation": {"space_group": "Fm-3m", "cell": {"a": 4.177}, "sites": [["Ni", "4a", 0, 0, 0], ["O", "4b", 0.5, 0.5, 0.5]]}}, "values": {"volume_Å3_per_atom": 9.21, "density_g_per_cm3": 6.73, "formation_energy_eV_per_atom": -0.625, "band_gap_eV": 0.94, "least_direct_gap_eV": 1.11, "magnetic_order": "antiferromagnetic", "net_spin_moment_μB_per_formula_unit": 0.0, "largest_atomic_spin_moment_μB": 1.37}, "measured": ["Measured at an unlisted temperature: a = 4.177 Å (Malingowski et al., Inorganic Chemistry, 2012; COD 4329325). The relaxed volume is 1.1% larger."], "notes_on_the_results": {"notes": ["Relaxed NiO: space group Fm-3m, 2 atoms in the primitive cell, 9.21 Å³ per atom, 6.73 g/cm³", "Neighbours: Ni has 6 O at 2.10 Å [NiO₆ octahedron]. O has 6 Ni at 2.10 Å. The shortest Ni–Ni distance is 2.96 Å.", "Formation energy: −0.625 eV per atom, from ferromagnetic fcc Ni (space group Fm-3m) and O₂ molecules.", "Magnetism: antiferromagnetic, with no net moment. Spins are opposed in half of the Ni–Ni pairs at 2.96 Å and in all at 4.19 Å. The spins form alternating (111) layers, 2.4 Å apart. The pairs that O bridges at over 140° are Ni–O–Ni at 4.19 Å (180°), all opposed. The moments within atomic spheres, whose radii are about 0.4 of each atom's shortest bond and so grow with it, are Ni ±1.37 μB.", "This is the lowest state found from seven collinear starts. On the structure relaxed from parallel spins, rougher runs with fewer k-points give the states these energies in meV per Ni, by the share of Ni–Ni pairs that are opposed: this order (half at 2.98 Å and all at 4.22 Å), −261; 1/4 at 2.98 Å and half at 4.22 Å, −155; 1/3 at 2.98 Å and 1/3 at 4.22 Å, −87; 2/3 at 2.98 Å and 1/3 at 4.22 Å, −68; parallel, 0. With each relaxed and with the full k-points, this state lies 263 meV per Ni below parallel spins. The list leaves out further states, from +37 up. In the list, the states at −87, −68 and 0 are metals.", "This order strains the crystal by up to 0.4%, which is averaged out in the structure above.", "Band gap (PBE): 0.94 eV, indirect. The least direct gap is 1.11 eV. That is in the zone of the magnetic cell, which is twice as large as the crystal's primitive cell and folds its bands."]}, "run_times": {"this_calculation": ["PBE single point, 11 runs: from 1 s (2 atoms, 10×10×10 k-mesh, light settings) to 11 s (4 atoms, 512 k-points, spin-polarised, light settings) on 4 vCPUs (Intel Xeon), summing to 45 s.", "PBE relaxation, 3 runs (spin-polarised): from 13 s (2 atoms, 17×17×17 k-mesh, 5 steps) to 19 s (4 atoms, 500 k-points, 5 steps) on 4 vCPUs (Intel Xeon), summing to 51 s.", "PBE single point with band energies, 3 runs (4 atoms, 1,323 k-points, spin-polarised): from 5 s (bands at 23 k-points) to 20 s (bands at 302 k-points) on 4 vCPUs (Intel Xeon), summing to 30 s.", "Together these used 8.4 vCPU-minutes."]}}